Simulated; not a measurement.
{"formula": "SrCuIn5", "space_group": "P4/mmm", "property": "relaxed structure and formation energy", "method": {"name": "r²SCAN", "program": "dft", "known_error": "On alloys and other crystals with few anions or none in our tests, it missed measured formation enthalpies by 0.05 eV per atom and volumes by 1.5% on average. Its competing phases and elements may have used any of our builds. Put on one zero, their energies agreed within 0.13 meV per atom in nine of ten, but about one magnetic run in fifty ended in another state."}, "notes": ["A learned potential took the relaxation's first steps, and DFT finished it. No distortion of lower symmetry was looked for, except any that an order of spins or orbitals brings, so the crystal may be unstable against one.", "The hull is built from a list of measured and predicted phases of these elements, in the same method. Most of those were relaxed by a learned potential and then loosely by DFT, which in a few left the potential's cell as it was.", "In our tests the cohesive energies of 22 transition metals missed by 0.4 eV per atom on average, and a compound carries its elements' errors in proportion.", "The states at the Fermi level are averaged over about 0.1 eV.", "A label such as In1 counts that element's sites, in the structure's order.", "The formation energy is relative to fcc Sr (ferromagnetic in r²SCAN, unlike the real metal; the moments lower that metal by about 8 meV per Sr atom), fcc Cu and tetragonal In.", "Our list of phases has no other structure of this formula, so none was compared."], "values": {"formation_energy_eV_per_atom": -0.241, "energy_above_hull_meV_per_atom": 71, "cohesive_energy_eV_per_atom": 2.77, "band_gap_eV": 0.0, "states_at_fermi_level_per_eV_per_atom": 0.46, "unenhanced_sommerfeld_coefficient_mJ_per_K2_per_mol_of_atoms": 1.07, "density_g_per_cm3": 6.91, "volume_Å3_per_atom": 24.89, "magnetic_order": "none", "dimensions_of_bonding": 3, "is_polar": false, "nearest_neighbours_Å": {"Cu–In": 2.81, "In–In": 2.97, "Sr–In": 3.35}, "neighbours": {"Sr": "12 In (8 at 3.35 and 4 at 3.37 Å)", "Cu": "8 In at 2.81 Å [cube]", "In1": "8 In at 3.35 Å and 4 Sr at 3.37 Å [cuboctahedron]", "In2": "2 Cu at 2.81 Å, 7 In (1 at 2.97, 2 at 3.35 and 4 at 3.37 Å) and 2 Sr at 3.35 Å"}, "shortest_distances_of_other_pairs_Å": {"Sr–Cu": 3.84}, "lowest_mixture_of_other_formulas": [{"formula": "CuIn2", "space_group": "Fm-3m", "share_of_atoms": 0.429, "formation_energy_eV_per_atom": -0.078, "structure_is_by_analogy": true}, {"formula": "SrIn4", "space_group": "I4/mmm", "share_of_atoms": 0.357, "formation_energy_eV_per_atom": -0.407, "structure_is_from": "the Materials Project"}, {"formula": "SrIn2", "space_group": "P6_3/mmc", "share_of_atoms": 0.214, "formation_energy_eV_per_atom": -0.621, "structure_is_from": "the Materials Project"}], "energy_above_that_mixture_meV_per_atom": 71}, "structure": {"cell": {"a": 4.76, "c": 7.689}, "sites": [["Sr", "1a", 0, 0, 0], ["Cu", "1b", 0, 0, 0.5], ["In", "1c", 0.5, 0.5, 0], ["In", "4i", 0, 0.5, 0.3066]], "relaxed_in": "r²SCAN", "before_relaxation": {"source": "a calculated one from the Alexandria database", "space_group": "P4/mmm", "cell": {"a": 4.816, "c": 7.804}, "sites": [["Sr", "1a", 0, 0, 0], ["Cu", "1b", 0, 0, 0.5], ["In", "1c", 0.5, 0.5, 0], ["In", "4i", 0, 0.5, 0.3068]]}}, "notes_on_the_results": {"notes": ["No moments survive from a start with parallel spins."]}, "run_times": {"relaxation_and_ground_state": ["The learned potential PET-MAD, first guess at the structure, which DFT may not use (7 atoms): 14 s on 4 vCPUs (Intel Xeon).", "r²SCAN single point, 4 runs (7 atoms): from 7 s (192 k-points, light settings) to 12 s (512 k-points) on 4 vCPUs (AMD EPYC), summing to 39 s.", "r²SCAN relaxation (7 atoms, 216 k-points, 5 steps): 12 s on 4 vCPUs (AMD EPYC).", "r²SCAN relaxation (7 atoms, 512 k-points, 4 steps): 9 s on 16 vCPUs (AMD EPYC).", "r²SCAN single point with band energies (7 atoms, 256 k-points, bands at 144 k-points): 16 s on 4 vCPUs (AMD EPYC).", "Together these used 7.8 vCPU-minutes."]}}